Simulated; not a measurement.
{"formula": "Ca2Pd3AgGe4", "space_group": "P-4m2", "property": "relaxed structure and formation energy", "method": {"name": "r²SCAN", "program": "dft", "known_error": "On alloys and other crystals with few anions or none in our tests, it missed measured formation enthalpies by 0.05 eV per atom and volumes by 1.5% on average. Its competing phases and elements may have used any of our builds. Put on one zero, their energies agreed within 0.13 meV per atom in nine of ten, but about one magnetic run in fifty ended in another state."}, "notes": ["A learned potential took the relaxation's first steps, and DFT finished it. No distortion of lower symmetry was looked for, except any that an order of spins or orbitals brings, so the crystal may be unstable against one.", "The hull is built from a list of measured and predicted phases of these elements, in the same method. Most of those were relaxed by a learned potential and then loosely by DFT, which in a few left the potential's cell as it was.", "In our tests the cohesive energies of 22 transition metals missed by 0.4 eV per atom on average, and a compound carries its elements' errors in proportion.", "The states at the Fermi level are averaged over about 0.1 eV.", "A label such as Pd1 counts that element's sites, in the structure's order.", "The formation energy is relative to fcc Ca, fcc Pd (ferromagnetic in r²SCAN, unlike the real metal; the moments lower that metal by about 10 meV per Pd atom), fcc Ag and diamond Ge.", "Our list of phases has no other structure of this formula, so none was compared."], "values": {"formation_energy_eV_per_atom": -0.574, "energy_above_hull_meV_per_atom": 61, "cohesive_energy_eV_per_atom": 4.06, "band_gap_eV": 0.0, "states_at_fermi_level_per_eV_per_atom": 0.44, "unenhanced_sommerfeld_coefficient_mJ_per_K2_per_mol_of_atoms": 1.04, "density_g_per_cm3": 6.9, "volume_Å3_per_atom": 19.2, "magnetic_order": "none", "dimensions_of_bonding": 3, "is_polar": false, "nearest_neighbours_Å": {"Pd–Ge": 2.45, "Ag–Ge": 2.57, "Ca–Ge": 3.29}, "neighbours": {"Ca": "8 Ge (4 at 3.29 and 4 at 3.33 Å), 6 Pd (4 at 3.29 and 2 at 3.39 Å) and 2 Ag at 3.39 Å", "Pd1": "4 Ge at 2.57 Å, 4 Ag at 3.06 Å and 4 Ca at 3.39 Å", "Pd2": "5 Ge (1 at 2.45 and 4 at 2.52 Å) and 4 Ca at 3.29 Å", "Ag": "4 Ge at 2.57 Å, 4 Pd at 3.06 Å and 4 Ca at 3.39 Å", "Ge1 and Ge2": "4 Pd at 2.52 Å, 4 Ge at 3.06 Å and 4 Ca at 3.33 Å", "Ge3": "3 Pd (1 at 2.45 and 2 at 2.57 Å), 2 Ag at 2.57 Å and 4 Ca at 3.29 Å"}, "lowest_mixture_of_other_formulas": [{"formula": "CaPd2Ge2", "space_group": "I4/mmm", "share_of_atoms": 0.667, "formation_energy_eV_per_atom": -0.729, "structure_is_from": "the Materials Project"}, {"formula": "Ca2PdGe3", "space_group": "P6/mmm", "share_of_atoms": 0.2, "formation_energy_eV_per_atom": -0.746}, {"formula": "Ag", "share_of_atoms": 0.1}, {"formula": "Ge", "share_of_atoms": 0.033}], "energy_above_that_mixture_meV_per_atom": 61}, "structure": {"cell": {"a": 4.321, "c": 10.285}, "sites": [["Ca", "2g", 0, 0.5, 0.254], ["Pd", "1a", 0, 0, 0], ["Pd", "2g", 0, 0.5, 0.6264], ["Ag", "1b", 0.5, 0.5, 0], ["Ge", "1c", 0.5, 0.5, 0.5], ["Ge", "1d", 0, 0, 0.5], ["Ge", "2g", 0, 0.5, 0.8644]], "relaxed_in": "r²SCAN", "before_relaxation": {"source": "a calculated one from the Alexandria database", "space_group": "P-4m2", "cell": {"a": 4.331, "c": 10.497}, "sites": [["Ca", "2g", 0, 0.5, 0.2535], ["Pd", "1a", 0, 0, 0], ["Pd", "2g", 0, 0.5, 0.629], ["Ag", "1b", 0.5, 0.5, 0], ["Ge", "1c", 0.5, 0.5, 0.5], ["Ge", "1d", 0, 0, 0.5], ["Ge", "2g", 0, 0.5, 0.8648]]}}, "notes_on_the_results": {"notes": ["No lower state came from starting with parallel or opposed spins."]}, "run_times": {"relaxation_and_ground_state": ["The learned potential PET-MAD, first guess at the structure, which DFT may not use (10 atoms): 11 s on 4 vCPUs (AMD EPYC).", "r²SCAN single point, 9 runs (10 atoms): from 12 s (192 k-points, light settings) to 31 s (192 k-points, spin-polarised, light settings) on 4 vCPUs (AMD EPYC), summing to 3.1 min.", "r²SCAN single point, 3 runs (20 atoms, spin-polarised, light settings): from 20 s (98 k-points) to 30 s (96 k-points) on 16 vCPUs (AMD EPYC), summing to 73 s.", "r²SCAN relaxation (10 atoms, 196 k-points, 5 steps): 26 s on 4 vCPUs (AMD EPYC).", "r²SCAN single point with band energies (10 atoms, 256 k-points, bands at 126 k-points): 19 s on 16 vCPUs (AMD EPYC).", "Together these used 39 vCPU-minutes."]}}